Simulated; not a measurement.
{"formula": "Sr2Fe2OS2F2", "space_group": "I4/mmm", "property": "electronic permittivity and Born charges", "method": {"name": "HSE06 perturbation theory, with the ions held, on the structure from r²SCAN, in its magnetic order and averaged over that order's domains", "program": "dft", "known_error": "In our tests of HSE06 on 15 magnetic insulators, beside four in which it gave no value or didn't finish, the electronic permittivity was typically 6% from the measured one, and no crystal's mean error was much over 10%, except in two compounds of Eu, whose values were 20 and 51% too high."}, "notes": ["The indices and the reflectance, at normal incidence, hold well below the gap and above the vibrations, and the polarisability is by Clausius and Mossotti's relation. A single permittivity is a mean over directions, and the single index and the reflectance follow from the mean electronic permittivity. The principal indices are listed lowest first, and the birefringence is their spread.", "Tensors have x along a and y in the plane of a and b, and a Born tensor is that of the atom at its site's listed position, with a row for each direction of the field.", "The structure's stability wasn't tested in HSE06.", "The remaining notes are on the crystal's structure and ground state.", "r²SCAN can choose the wrong magnetic order, or give one to a crystal that really has none."], "caution": "Some of these results are doubtful; see the notes after them.", "values": {"electronic_permittivity": 4.34, "refractive_index": 2.08, "principal_refractive_indices": [1.918, 2.16, 2.16], "birefringence": 0.242, "reflectance_below_the_gap": 0.123, "electronic_polarisability_Å3_per_formula_unit": 18.3, "electronic_permittivity_tensor": [[4.67, 0, 0], [0, 4.67, 0], [0, 0, 3.68]], "born_charges_e": [{"site": "Sr", "mean": 2.74, "tensor": [[2.56, 0, 0], [0, 2.56, 0], [0, 0, 3.09]]}, {"site": "Fe", "mean": 2.07, "tensor": [[2.6, 0, 0], [0, 2.62, 0], [0, 0, 0.99]]}, {"site": "O", "mean": -2.57, "tensor": [[-3.35, 0, 0], [0, -3.35, 0], [0, 0, -1.03]]}, {"site": "S", "mean": -1.97, "tensor": [[-2.21, 0, 0], [0, -2.21, 0], [0, 0, -1.49]]}, {"site": "F", "mean": -1.55, "tensor": [[-1.29, 0, 0], [0, -1.29, 0], [0, 0, -2.07]]}]}, "structure": {"cell": {"a": 4.013, "c": 18.081}, "sites": [["Sr", "4e", 0, 0, 0.1708], ["Fe", "4c", 0, 0.5, 0], ["O", "2a", 0, 0, 0], ["S", "4e", 0, 0, 0.4071], ["F", "4d", 0, 0.5, 0.25]], "relaxed_in": "r²SCAN", "starting_structure": "a measured one from the Crystallography Open Database"}, "ground_state": {"method": "r²SCAN", "program": "dft", "energy_above_hull_meV_per_atom": 23, "magnetic_order": "antiferromagnetic"}, "notes_on_the_results": {"notes": ["Where the gap without exact exchange is narrow or closed, as it is here, HSE06's electronic permittivity can be far off.", "The remaining notes are on the crystal's structure and ground state.", "Without a U, the gap in r²SCAN of a compound with moments on an open d shell can be several times too narrow."]}, "run_times": {"this_property": ["HSE06 single point (36 atoms, 18 k-points, spin-polarised): 89 s on 16 vCPUs (AMD EPYC).", "HSE06 DFPT permittivity and Born charges with their ground state (36 atoms, 18 k-points, spin-polarised): 47 min on 32 vCPUs (AMD EPYC).", "Together these used 25 vCPU-hours."]}}